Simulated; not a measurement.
{"formula": "FeIr8", "space_group": "I4/mmm", "property": "orbital make-up of the electronic states", "method": {"name": "r²SCAN, with Löwdin's projections of the states", "program": "our DFT code", "known_error": "In our tests on 61 crystals, our DFT code and VASP agreed within 0.05 eV on a centre and 1 point on a share nine times in ten, but another choice of orbitals often changes a share by 10 to 60% of itself, and typically moves a centre by 0.1 eV, or by 0.3 for an early metal's d and 0.7 for a metal's p."}, "notes": ["Our DFT code projects the states on free atoms' orbitals, made orthogonal by Löwdin's method, and our own script averages over energy, so counts and shares are approximate.", "A shell's centre is the mean energy of the middle 80% of its filled states, over all its element's atoms, and its marks are the means around their 10% and 90% points. Its count includes its share of the bonds, so a formally empty shell has one too.", "Energies are from the Fermi level, and states are counted down to −12 eV. A shell may have gaps between its marks, so its centre is a mean and needn't be a level. Weight in a distant band can pull a mark far out, and the centre too.", "Densities of states are of both spins, and are converged to about 5%, except beside narrow peaks and in dips. Those at the Fermi level are averaged over about 0.1 eV, so beside a steep edge they take in its tail.", "The rest of the states lies in shells that aren't named, such as most elements' outer s, or in no orbital, as between the atoms. Most metals' empty p shells aren't projected on, so their neighbours' counts and shares take in part of that weight.", "These states are calculated without spin–orbit coupling, which would split Ir 5d.", "The remaining notes are on the crystal's structure and ground state.", "r²SCAN puts the magnetic metals Cr, Fe and Co too low in energy beside many of their compounds, so one that has been made can seem unstable, most of all where that element is among its competing phases.", "r²SCAN can give a metal moments that are too large, or that the real one lacks, and can choose the wrong order."], "values": {"filled_shells": {"Fe 3d": {"electrons_per_atom": 6.5, "centre_eV": -3.57, "lower_mark_eV": -5.9, "upper_mark_eV": -1.0}, "Ir 5d": {"electrons_per_atom": 7.9, "centre_eV": -3.9, "lower_mark_eV": -6.9, "upper_mark_eV": -0.9}}, "states_at_the_fermi_level_per_eV_per_atom": 0.87, "mean_states_per_eV_per_atom_in_ranges_from_the_fermi_level": {"−1.5 to 0 eV": 0.91, "−0.3 to 0 eV": 0.86, "0 to 0.3 eV": 0.89, "0 to 1.5 eV": 1.09}, "shares_at_the_fermi_level_percent": {"Ir 5d": 88, "Fe 3d": 6, "the rest": 6}, "states_at_the_fermi_level_per_eV_per_atom_of_its_element": {"Fe 3d": 0.5, "Ir 5d": 0.86}}, "structure": {"cell": {"a": 8.118, "c": 3.827}, "sites": [["Fe", "2a", 0, 0, 0], ["Ir", "8h", 0.3344, 0.3344, 0], ["Ir", "8i", 0.3325, 0, 0]], "relaxed_in": "r²SCAN", "starting_structure": "a calculated one from the Alexandria database"}, "ground_state": {"method": "r²SCAN", "program": "our DFT code", "energy_above_hull_meV_per_atom": 38, "magnetic_order": "ferromagnetic"}, "notes_on_the_results": {"notes": ["Within 1.5 eV of the Fermi level the density of states, per eV and atom and averaged over about 0.1 eV, is highest (1.39) at +1.10 eV. Within 1.5 eV of the Fermi level it is lowest (0.83) at −0.60 eV."]}, "run_times": {"this_property": ["Our DFT code, r²SCAN single point with density of states (9 atoms, 10×10×10 k-mesh, 19×19×19 k-mesh for the density of states, spin-polarised): 74 s on 16 vCPUs (AMD EPYC)."]}}